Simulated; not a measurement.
{"formula": "HfNbMn", "space_group": "I4mm", "property": "Bader charges", "method": {"name": "r²SCAN, with Bader's analysis of the density", "program": "our DFT code", "known_error": "In our tests on over 100 crystals, our DFT code's and VASP's mean charges of an element differed by 0.01 e in the median, and by about 0.3 e at most, in perchlorates, where our DFT code's match a calculation with all the electrons."}, "notes": ["A Bader charge is not an oxidation state: in a salt it's usually smaller, and in an alloy it also counts how the atoms share the space.", "Our own script averages the atoms' charges, and gives any maximum of the density on a bond between two like atoms of a non-metal or metalloid to those atoms.", "Electrons between the atoms, as in an electride, count as an atom's unless the density has a maximum there.", "The values leave out spin–orbit coupling."], "values": {"mean_charges_e": {"Hf": 0.89, "Nb": 0.06, "Mn": -0.95}, "mean_basin_volumes_Å3": {"Hf": 15.7, "Nb": 17.8, "Mn": 16.1}}, "structure": {"cell": {"a": 3.135, "c": 10.085}, "sites": [["Hf", "2a", 0, 0, 0], ["Nb", "2a", 0, 0, 0.3021], ["Mn", "2a", 0, 0, 0.6631]], "relaxed_in": "r²SCAN", "starting_structure": "a calculated one from the Alexandria database"}, "ground_state": {"method": "r²SCAN", "program": "our DFT code", "energy_above_hull_meV_per_atom": 140, "magnetic_order": "none"}, "run_times": {"this_property": ["Our DFT code, r²SCAN single point with Bader charges (3 atoms, 3,969 k-points): 34 s on 4 vCPUs (Intel Xeon)."]}}